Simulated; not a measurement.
{"material": "amorphous Y₀.₈La₀.₂O₁.₅ on GaN", "family": "amorphous insulators on GaN and silicon carbide", "design": {"channel": "GaN", "host": "Y", "guest": "La", "share": 0.2, "nitrogen": 0}, "what": "one periodic stack of amorphous Y₀.₈La₀.₂O₁.₅ and GaN(0001), with two interfaces", "formula": "Ga120La8Y32H18N120O69", "method": "Quenched from the melt with the learned potential PET-MAD, and partly relaxed in r²SCAN with the channel's inner planes held. The barriers use this stack's line-up, HSE06 edges for the channel, and dielectric-dependent PBE0 edges for the vibrating glass. The channel is two mirrored halves, whose backs are capped with hydrogen and face each other across a gap.", "check_against_measurements": {"summary": "Barriers for holes were compared with 18 photoemission values from three groups, mostly of simple oxides on GaN. A change of insulator within one group's values was 0.63 eV off, against 1.03 eV for predicting no change, but among the metal oxides alone it was hardly better than predicting no change. Barriers for electrons failed the same check (1.6 eV off, no better than no change), and oxynitrides, the interface's own dipole and the other properties are unchecked.", "properties": {"barrier for holes": {"bar": "missed, with an error in a change of 0.63 eV, where 0.5 was allowed and predicting no change gives 1.03", "least_change_taken_as_resolved": "0.65 eV"}}, "failed": {"barrier for electrons": "an error in a change of 1.63 eV, against a bar of 0.50 and 1.60 for predicting no change"}}, "known_limit": "Against 12 measured cases on GaN and SiC, ten of this method's conduction edges were within about 0.8 eV, as often high as low. MgO's was about 3 eV too low, and that of an oxide of Al and Ti 1.5 eV too high. So a change in the barrier for electrons between insulators was no better than predicting none.", "caveats": ["By our own rule, a cell is partly crystallised if its cations' strongest Bragg peak is over half a perfect crystal's. Glassy ones have 0.15 to 0.4 of it, and some lie between.", "The hybrid's gaps of these glasses can miss those of real films by about 2 eV either way. Silica's is 9.9 eV against a measured 8.9 (Afanas'ev and Stesmans, 2000), and MgO's barriers on GaN are 2.3 eV for holes and 0.1 for electrons, against a measured 1.2 and 2.8 (Supardan and colleagues, 2019)."], "quench_ps": 13.8, "partly_crystallised": false, "strongest_bragg_peak_of_the_cations": 0.274, "barriers_ev": {"electrons": 1.189, "holes": 1.081}, "r2scan_gap_at_one_k_point_ev": 2.234, "largest_force_left_ev_angstrom": 0.098, "structure_from_learned_potential": {"lattice_angstrom": [[9.567, 5.524, 0.0], [-9.567, 5.524, 0.0], [0.0, 0.0, 46.537]], "sites_fractional": [["Ga", 0.9944, 0.4943, 0.6011], ["Ga", 0.1643, 0.824, 0.6062], ["Ga", 0.9935, 0.9975, 0.6026], ["Ga", 0.1676, 0.3283, 0.6012], ["Ga", 0.3322, 0.6657, 0.6013], ["Ga", 0.323, 0.1539, 0.6016], ["Ga", 0.4952, 0.492, 0.6013], ["Ga", 0.6615, 0.8233, 0.6055], ["Ga", 0.4963, 0.9971, 0.6029], ["Ga", 0.657, 0.3311, 0.6042], ["Ga", 0.8374, 0.663, 0.6041], ["Ga", 0.825, 0.1574, 0.6015], ["N", 0.163, 0.6622, 0.5891], ["N", 0.327, 0.9888, 0.5892], ["N", 0.1604, 0.1605, 0.588], ["N", 0.3316, 0.498, 0.5883], ["N", 0.5019, 0.8323, 0.5895], ["N", 0.4903, 0.3237, 0.5884], ["N", 0.6669, 0.6609, 0.5903], ["N", 0.8242, 0.9907, 0.5892], ["N", 0.6623, 0.1663, 0.5896], ["N", 0.8262, 0.4937, 0.5891], ["N", 0.0013, 0.8313, 0.5907], ["N", 0.9961, 0.3252, 0.5894], ["Ga", 0.1664, 0.6672, 0.5471], ["Ga", 0.3321, 0.9977, 0.5473], ["Ga", 0.1658, 0.1657, 0.5465], ["Ga", 0.3334, 0.5002, 0.5466], ["Ga", 0.5014, 0.834, 0.5474], ["Ga", 0.4992, 0.3319, 0.5469], ["Ga", 0.6675, 0.6668, 0.5478], ["Ga", 0.8318, 0.9982, 0.5472], ["Ga", 0.6658, 0.1671, 0.5474], ["Ga", 0.8316, 0.4991, 0.5472], ["Ga", 0.001, 0.833, 0.548], ["Ga", 0.9996, 0.3321, 0.547], ["N", 0.0, 0.5, 0.5334], ["N", 0.1667, 0.8333, 0.5334], ["N", 0.0, 0.0, 0.5334], ["N", 0.1667, 0.3333, 0.5334], ["N", 0.3333, 0.6667, 0.5334], ["N", 0.3333, 0.1667, 0.5334], ["N", 0.5, 0.5, 0.5334], ["N", 0.6667, 0.8333, 0.5334], ["N", 0.5, 0.0, 0.5334], ["N", 0.6667, 0.3333, 0.5334], ["N", 0.8333, 0.6667, 0.5334], ["N", 0.8333, 0.1667, 0.5334], ["Ga", 0.0, 0.5, 0.4913], ["Ga", 0.1667, 0.8333, 0.4913], ["Ga", 0.0, 0.0, 0.4913], ["Ga", 0.1667, 0.3333, 0.4913], ["Ga", 0.3333, 0.6667, 0.4913], ["Ga", 0.3333, 0.1667, 0.4913], ["Ga", 0.5, 0.5, 0.4913], ["Ga", 0.6667, 0.8333, 0.4913], ["Ga", 0.5, 0.0, 0.4913], ["Ga", 0.6667, 0.3333, 0.4913], ["Ga", 0.8333, 0.6667, 0.4913], ["Ga", 0.8333, 0.1667, 0.4913], ["N", 0.1667, 0.6667, 0.4775], ["N", 0.3333, 1.0, 0.4775], ["N", 0.1667, 0.1667, 0.4775], ["N", 0.3333, 0.5, 0.4775], ["N", 0.5, 0.8333, 0.4775], ["N", 0.5, 0.3333, 0.4775], ["N", 0.6667, 0.6667, 0.4775], ["N", 0.8333, 1.0, 0.4775], ["N", 0.6667, 0.1667, 0.4775], ["N", 0.8333, 0.5, 0.4775], ["N", 0.0, 0.8333, 0.4775], ["N", 1.0, 0.3333, 0.4775], ["Ga", 0.1667, 0.6667, 0.4355], ["Ga", 0.3333, 1.0, 0.4355], ["Ga", 0.1667, 0.1667, 0.4355], ["Ga", 0.3333, 0.5, 0.4355], ["Ga", 0.5, 0.8333, 0.4355], ["Ga", 0.5, 0.3333, 0.4355], ["Ga", 0.6667, 0.6667, 0.4355], ["Ga", 0.8333, 1.0, 0.4355], ["Ga", 0.6667, 0.1667, 0.4355], ["Ga", 0.8333, 0.5, 0.4355], ["Ga", 0.0, 0.8333, 0.4355], ["Ga", 1.0, 0.3333, 0.4355], ["N", 0.0, 0.5, 0.4217], ["N", 0.1667, 0.8333, 0.4217], ["N", 0.0, 0.0, 0.4217], ["N", 0.1667, 0.3333, 0.4217], ["N", 0.3333, 0.6667, 0.4217], ["N", 0.3333, 0.1667, 0.4217], ["N", 0.5, 0.5, 0.4217], ["N", 0.6667, 0.8333, 0.4217], ["N", 0.5, 0.0, 0.4217], ["N", 0.6667, 0.3333, 0.4217], ["N", 0.8333, 0.6667, 0.4217], ["N", 0.8333, 0.1667, 0.4217], ["Ga", 0.0, 0.5, 0.3797], ["Ga", 0.1667, 0.8333, 0.3797], ["Ga", 0.0, 0.0, 0.3797], ["Ga", 0.1667, 0.3333, 0.3797], ["Ga", 0.3333, 0.6667, 0.3797], ["Ga", 0.3333, 0.1667, 0.3797], ["Ga", 0.5, 0.5, 0.3797], ["Ga", 0.6667, 0.8333, 0.3797], ["Ga", 0.5, 0.0, 0.3797], ["Ga", 0.6667, 0.3333, 0.3797], ["Ga", 0.8333, 0.6667, 0.3797], ["Ga", 0.8333, 0.1667, 0.3797], ["N", 0.1667, 0.6667, 0.3659], ["N", 0.3333, 1.0, 0.3659], ["N", 0.1667, 0.1667, 0.3659], ["N", 0.3333, 0.5, 0.3659], ["N", 0.5, 0.8333, 0.3659], ["N", 0.5, 0.3333, 0.3659], ["N", 0.6667, 0.6667, 0.3659], ["N", 0.8333, 1.0, 0.3659], ["N", 0.6667, 0.1667, 0.3659], ["N", 0.8333, 0.5, 0.3659], ["N", 0.0, 0.8333, 0.3659], ["N", 1.0, 0.3333, 0.3659], ["H", 0.3333, 1.0, 0.344], ["H", 0.1667, 0.1667, 0.344], ["H", 0.3333, 0.5, 0.344], ["H", 0.5, 0.8333, 0.344], ["H", 0.6667, 0.6667, 0.344], ["H", 0.6667, 0.1667, 0.344], ["H", 0.8333, 0.5, 0.344], ["H", 0.0, 0.8333, 0.344], ["H", 1.0, 0.3333, 0.344], ["Ga", 0.0125, 0.509, 0.0006], ["Ga", 0.1704, 0.8406, 1.0], ["Ga", 0.0059, 0.0079, 0.9994], ["Ga", 0.1699, 0.3364, 0.0076], ["Ga", 0.3429, 0.6749, 0.0003], ["Ga", 0.3434, 0.1771, 0.9999], ["Ga", 0.503, 0.5043, 0.9996], ["Ga", 0.6756, 0.8411, 0.9983], ["Ga", 0.5022, 0.0038, 0.9966], ["Ga", 0.6738, 0.3395, 0.9982], ["Ga", 0.8367, 0.6706, 0.0075], ["Ga", 0.8343, 0.169, 0.9991], ["N", 0.1757, 0.6762, 0.0143], ["N", 0.3377, 0.0066, 0.0133], ["N", 0.1731, 0.171, 0.0148], ["N", 0.3368, 0.5044, 0.0145], ["N", 0.5097, 0.8418, 0.0133], ["N", 0.51, 0.3422, 0.0139], ["N", 0.6694, 0.6715, 0.0141], ["N", 0.8396, 0.0064, 0.0137], ["N", 0.6688, 0.1712, 0.0126], ["N", 0.8414, 0.5047, 0.0139], ["N", 0.0027, 0.8396, 0.0142], ["N", 0.0017, 0.336, 0.0143], ["Ga", 0.1683, 0.6684, 0.0558], ["Ga", 0.3351, 0.001, 0.0551], ["Ga", 0.1678, 0.1655, 0.0567], ["Ga", 0.3353, 0.5023, 0.0567], ["Ga", 0.502, 0.8359, 0.055], ["Ga", 0.5015, 0.3343, 0.0555], ["Ga", 0.6653, 0.6677, 0.0564], ["Ga", 0.8337, 0.0006, 0.0553], ["Ga", 0.666, 0.1664, 0.0547], ["Ga", 0.8335, 0.4983, 0.0564], ["Ga", 0.0024, 0.8358, 0.0566], ["Ga", 0.9981, 0.3328, 0.0566], ["N", 0.0, 0.5, 0.0696], ["N", 0.1667, 0.8333, 0.0696], ["N", 0.0, 0.0, 0.0696], ["N", 0.1667, 0.3333, 0.0696], ["N", 0.3333, 0.6667, 0.0696], ["N", 0.3333, 0.1667, 0.0696], ["N", 0.5, 0.5, 0.0696], ["N", 0.6667, 0.8333, 0.0696], ["N", 0.5, 0.0, 0.0696], ["N", 0.6667, 0.3333, 0.0696], ["N", 0.8333, 0.6667, 0.0696], ["N", 0.8333, 0.1667, 0.0696], ["Ga", 0.0, 0.5, 0.1116], ["Ga", 0.1667, 0.8333, 0.1116], ["Ga", 0.0, 0.0, 0.1116], ["Ga", 0.1667, 0.3333, 0.1116], ["Ga", 0.3333, 0.6667, 0.1116], ["Ga", 0.3333, 0.1667, 0.1116], ["Ga", 0.5, 0.5, 0.1116], ["Ga", 0.6667, 0.8333, 0.1116], ["Ga", 0.5, 0.0, 0.1116], ["Ga", 0.6667, 0.3333, 0.1116], ["Ga", 0.8333, 0.6667, 0.1116], ["Ga", 0.8333, 0.1667, 0.1116], ["N", 0.1667, 0.6667, 0.1254], ["N", 0.3333, 1.0, 0.1254], ["N", 0.1667, 0.1667, 0.1254], ["N", 0.3333, 0.5, 0.1254], ["N", 0.5, 0.8333, 0.1254], ["N", 0.5, 0.3333, 0.1254], ["N", 0.6667, 0.6667, 0.1254], ["N", 0.8333, 1.0, 0.1254], ["N", 0.6667, 0.1667, 0.1254], ["N", 0.8333, 0.5, 0.1254], ["N", 0.0, 0.8333, 0.1254], ["N", 1.0, 0.3333, 0.1254], ["Ga", 0.1667, 0.6667, 0.1674], ["Ga", 0.3333, 1.0, 0.1674], ["Ga", 0.1667, 0.1667, 0.1674], ["Ga", 0.3333, 0.5, 0.1674], ["Ga", 0.5, 0.8333, 0.1674], ["Ga", 0.5, 0.3333, 0.1674], ["Ga", 0.6667, 0.6667, 0.1674], ["Ga", 0.8333, 1.0, 0.1674], ["Ga", 0.6667, 0.1667, 0.1674], ["Ga", 0.8333, 0.5, 0.1674], ["Ga", 0.0, 0.8333, 0.1674], ["Ga", 1.0, 0.3333, 0.1674], ["N", 0.0, 0.5, 0.1812], ["N", 0.1667, 0.8333, 0.1812], ["N", 0.0, 0.0, 0.1812], ["N", 0.1667, 0.3333, 0.1812], ["N", 0.3333, 0.6667, 0.1812], ["N", 0.3333, 0.1667, 0.1812], ["N", 0.5, 0.5, 0.1812], ["N", 0.6667, 0.8333, 0.1812], ["N", 0.5, 0.0, 0.1812], ["N", 0.6667, 0.3333, 0.1812], ["N", 0.8333, 0.6667, 0.1812], ["N", 0.8333, 0.1667, 0.1812], ["Ga", 0.0, 0.5, 0.2232], ["Ga", 0.1667, 0.8333, 0.2232], ["Ga", 0.0, 0.0, 0.2232], ["Ga", 0.1667, 0.3333, 0.2232], ["Ga", 0.3333, 0.6667, 0.2232], ["Ga", 0.3333, 0.1667, 0.2232], ["Ga", 0.5, 0.5, 0.2232], ["Ga", 0.6667, 0.8333, 0.2232], ["Ga", 0.5, 0.0, 0.2232], ["Ga", 0.6667, 0.3333, 0.2232], ["Ga", 0.8333, 0.6667, 0.2232], ["Ga", 0.8333, 0.1667, 0.2232], ["N", 0.1667, 0.6667, 0.237], ["N", 0.3333, 1.0, 0.237], ["N", 0.1667, 0.1667, 0.237], ["N", 0.3333, 0.5, 0.237], ["N", 0.5, 0.8333, 0.237], ["N", 0.5, 0.3333, 0.237], ["N", 0.6667, 0.6667, 0.237], ["N", 0.8333, 1.0, 0.237], ["N", 0.6667, 0.1667, 0.237], ["N", 0.8333, 0.5, 0.237], ["N", 0.0, 0.8333, 0.237], ["N", 1.0, 0.3333, 0.237], ["H", 0.3333, 1.0, 0.2589], ["H", 0.1667, 0.1667, 0.2589], ["H", 0.3333, 0.5, 0.2589], ["H", 0.5, 0.8333, 0.2589], ["H", 0.6667, 0.6667, 0.2589], ["H", 0.6667, 0.1667, 0.2589], ["H", 0.8333, 0.5, 0.2589], ["H", 0.0, 0.8333, 0.2589], ["H", 1.0, 0.3333, 0.2589], ["O", 0.6615, 0.7968, 0.6463], ["Y", 0.026, 0.7727, 0.8902], ["O", 0.3499, 0.6809, 0.6406], ["Y", 0.4195, 0.2778, 0.669], ["O", 0.2529, 0.8577, 0.7127], ["Y", 0.3259, 0.512, 0.6651], ["O", 0.9872, 0.3384, 0.7881], ["O", 0.8621, 0.0024, 0.7577], ["O", 0.6982, 0.366, 0.959], ["O", 0.0217, 0.9749, 0.9015], ["O", 0.455, 0.4762, 0.6972], ["O", 0.9623, 0.1732, 0.6985], ["Y", 0.0504, 0.0781, 0.7277], ["O", 0.335, 0.6558, 0.9029], ["O", 0.9755, 0.0012, 0.6419], ["O", 0.8701, 0.9319, 0.8399], ["Y", 0.8755, 0.3593, 0.9341], ["Y", 0.1135, 0.9603, 0.6663], ["O", 0.1578, 0.9947, 0.7587], ["O", 0.1783, 0.277, 0.7518], ["O", 0.0322, 0.0328, 0.9609], ["Y", 0.2491, 0.1772, 0.7858], ["O", 0.5276, 0.2071, 0.6998], ["O", 0.7135, 0.2832, 0.8991], ["O", 0.9145, 0.8844, 0.6999], ["Y", 0.6785, 0.9511, 0.8554], ["O", 0.1213, 0.504, 0.8511], ["O", 0.8439, 0.3618, 0.6904], ["La", 0.5246, 0.0471, 0.9118], ["O", 0.4043, 0.1812, 0.9055], ["O", 0.7047, 0.6562, 0.8101], ["O", 0.6204, 0.3235, 0.6437], ["O", 0.9832, 0.4813, 0.64], ["Y", 0.667, 0.0147, 0.7443], ["La", 0.0321, 0.375, 0.7323], ["Y", 0.6602, 0.1778, 0.6674], ["O", 0.3543, 0.2063, 0.9613], ["O", 0.3605, 0.6789, 0.9616], ["Y", 0.7035, 0.3755, 0.7246], ["O", 0.1505, 0.5042, 0.689], ["La", 0.3753, 0.8391, 0.6746], ["Y", 0.1744, 0.4452, 0.891], ["O", 0.7097, 0.3162, 0.8133], ["O", 0.7055, 0.8455, 0.9595], ["O", 0.0381, 0.5129, 0.9622], ["O", 0.183, 0.3343, 0.6413], ["Y", 0.396, 0.472, 0.7439], ["O", 0.5031, 0.9999, 0.8524], ["Y", 0.2057, 0.0319, 0.935], ["Y", 0.0184, 0.124, 0.8661], ["Y", 0.6403, 0.6152, 0.8618], ["O", 0.0155, 0.6713, 0.7952], ["O", 0.3984, 0.1714, 0.8157], ["Y", 0.5423, 0.09, 0.8069], ["O", 0.4624, 0.9902, 0.7624], ["O", 0.16, 0.8047, 0.6477], ["O", 0.6734, 0.9309, 0.9027], ["La", 0.2977, 0.7662, 0.854], ["O", 0.4113, 0.4757, 0.7934], ["O", 0.2347, 0.3013, 0.8715], ["O", 0.1543, 0.8423, 0.961], ["O", 0.4861, 0.4782, 0.6411], ["Y", 0.5744, 0.4169, 0.8004], ["O", 0.7212, 0.5024, 0.7628], ["O", 0.8404, 0.1756, 0.9598], ["O", 0.0211, 0.5561, 0.9043], ["O", 0.855, 0.657, 0.6442], ["Y", 0.5453, 0.7268, 0.7987], ["O", 0.2531, 0.5588, 0.7533], ["Y", 0.2037, 0.6972, 0.9371], ["O", 0.7621, 0.2399, 0.7498], ["O", 0.8525, 0.6359, 0.8611], ["Y", 0.8782, 0.4564, 0.7822], ["La", 0.2013, 0.4554, 0.8084], ["O", 0.8114, 0.1424, 0.6422], ["Y", 0.374, 0.2226, 0.8612], ["O", 0.7753, 0.5814, 0.7029], ["La", 0.8038, 0.7273, 0.7441], ["Y", 0.5275, 0.6955, 0.932], ["Y", 0.3588, 0.0745, 0.7314], ["Y", 0.81, 0.9757, 0.6725], ["O", 0.4446, 0.2845, 0.7572], ["O", 0.2491, 0.8749, 0.9063], ["O", 0.5321, 0.7299, 0.8468], ["Y", 0.8683, 0.0268, 0.9331], ["O", 0.2348, 0.1224, 0.6987], ["O", 0.5832, 0.561, 0.9061], ["O", 0.5912, 0.7039, 0.7512], ["O", 0.5047, 0.5195, 0.961], ["Y", 0.9993, 0.3164, 0.6617], ["La", 0.844, 0.3821, 0.8601], ["Y", 0.9376, 0.7757, 0.8237], ["O", 0.3279, 0.7124, 0.8063], ["O", 0.2862, 0.1191, 0.6402], ["Y", 0.5323, 0.3735, 0.9339], ["O", 0.6295, 0.9856, 0.6975], ["O", 0.659, 0.97, 0.8013], ["Y", 0.8955, 0.1138, 0.801], ["O", 0.4907, 0.0022, 0.9575], ["O", 0.4943, 0.0068, 0.6425], ["O", 0.8554, 0.1738, 0.8467], ["O", 0.9826, 0.2472, 0.9049], ["La", 0.2096, 0.7416, 0.7606], ["O", 0.9846, 0.5523, 0.7399], ["Y", 0.6722, 0.619, 0.6663], ["O", 0.1294, 0.8443, 0.8502], ["O", 0.1073, 0.1825, 0.8183], ["O", 0.5499, 0.4074, 0.8487], ["Y", 0.9673, 0.5884, 0.676]]}, "structure_after_r2scan": {"lattice_angstrom": [[9.567, 5.524, 0.0], [-9.567, 5.524, 0.0], [0.0, 0.0, 46.537]], "sites_fractional": [["Ga", 0.9944, 0.4942, 0.6015], ["Ga", 0.1646, 0.8243, 0.6057], ["Ga", 0.9938, 0.9975, 0.6029], ["Ga", 0.1684, 0.3285, 0.6014], ["Ga", 0.3322, 0.6657, 0.6012], ["Ga", 0.323, 0.1529, 0.6017], ["Ga", 0.4955, 0.4919, 0.6013], ["Ga", 0.6613, 0.8226, 0.6053], ["Ga", 0.4968, 0.9968, 0.6026], ["Ga", 0.6572, 0.3308, 0.6043], ["Ga", 0.8376, 0.6627, 0.6042], ["Ga", 0.8253, 0.1574, 0.6016], ["N", 0.1627, 0.6615, 0.589], ["N", 0.3275, 0.9887, 0.5889], ["N", 0.1609, 0.1605, 0.5881], ["N", 0.3321, 0.4982, 0.5883], ["N", 0.5021, 0.8319, 0.5893], ["N", 0.4902, 0.3231, 0.5885], ["N", 0.6671, 0.6604, 0.5901], ["N", 0.8244, 0.9905, 0.5892], ["N", 0.663, 0.1664, 0.5894], ["N", 0.8265, 0.4936, 0.5891], ["N", 0.0013, 0.8314, 0.5905], ["N", 0.9969, 0.3254, 0.5895], ["Ga", 0.1663, 0.6671, 0.5472], ["Ga", 0.3322, 0.9978, 0.5473], ["Ga", 0.1659, 0.1658, 0.5467], ["Ga", 0.3333, 0.5, 0.5467], ["Ga", 0.5015, 0.8339, 0.5474], ["Ga", 0.499, 0.3318, 0.547], ["Ga", 0.6676, 0.6667, 0.5478], ["Ga", 0.8319, 0.9982, 0.5473], ["Ga", 0.666, 0.1673, 0.5474], ["Ga", 0.8316, 0.4992, 0.5474], ["Ga", 0.0008, 0.8331, 0.5481], ["Ga", 0.9997, 0.3322, 0.5472], ["N", 0.0, 0.5, 0.5334], ["N", 0.1667, 0.8333, 0.5334], ["N", 0.0, 0.0, 0.5334], ["N", 0.1667, 0.3333, 0.5334], ["N", 0.3333, 0.6667, 0.5334], ["N", 0.3333, 0.1667, 0.5334], ["N", 0.5, 0.5, 0.5334], ["N", 0.6667, 0.8333, 0.5334], ["N", 0.5, 0.0, 0.5334], ["N", 0.6667, 0.3333, 0.5334], ["N", 0.8333, 0.6667, 0.5334], ["N", 0.8333, 0.1667, 0.5334], ["Ga", 0.0, 0.5, 0.4913], ["Ga", 0.1667, 0.8333, 0.4913], ["Ga", 0.0, 0.0, 0.4913], ["Ga", 0.1667, 0.3333, 0.4913], ["Ga", 0.3333, 0.6667, 0.4913], ["Ga", 0.3333, 0.1667, 0.4913], ["Ga", 0.5, 0.5, 0.4913], ["Ga", 0.6667, 0.8333, 0.4913], ["Ga", 0.5, 0.0, 0.4913], ["Ga", 0.6667, 0.3333, 0.4913], ["Ga", 0.8333, 0.6667, 0.4913], ["Ga", 0.8333, 0.1667, 0.4913], ["N", 0.1667, 0.6667, 0.4775], ["N", 0.3333, 1.0, 0.4775], ["N", 0.1667, 0.1667, 0.4775], ["N", 0.3333, 0.5, 0.4775], ["N", 0.5, 0.8333, 0.4775], ["N", 0.5, 0.3333, 0.4775], ["N", 0.6667, 0.6667, 0.4775], ["N", 0.8333, 1.0, 0.4775], ["N", 0.6667, 0.1667, 0.4775], ["N", 0.8333, 0.5, 0.4775], ["N", 0.0, 0.8333, 0.4775], ["N", 1.0, 0.3333, 0.4775], ["Ga", 0.1667, 0.6667, 0.4355], ["Ga", 0.3333, 1.0, 0.4355], ["Ga", 0.1667, 0.1667, 0.4355], ["Ga", 0.3333, 0.5, 0.4355], ["Ga", 0.5, 0.8333, 0.4355], ["Ga", 0.5, 0.3333, 0.4355], ["Ga", 0.6667, 0.6667, 0.4355], ["Ga", 0.8333, 1.0, 0.4355], ["Ga", 0.6667, 0.1667, 0.4355], ["Ga", 0.8333, 0.5, 0.4355], ["Ga", 0.0, 0.8333, 0.4355], ["Ga", 1.0, 0.3333, 0.4355], ["N", 0.0, 0.5, 0.4217], ["N", 0.1667, 0.8333, 0.4217], ["N", 0.0, 0.0, 0.4217], ["N", 0.1667, 0.3333, 0.4217], ["N", 0.3333, 0.6667, 0.4217], ["N", 0.3333, 0.1667, 0.4217], ["N", 0.5, 0.5, 0.4217], ["N", 0.6667, 0.8333, 0.4217], ["N", 0.5, 0.0, 0.4217], ["N", 0.6667, 0.3333, 0.4217], ["N", 0.8333, 0.6667, 0.4217], ["N", 0.8333, 0.1667, 0.4217], ["Ga", 0.0, 0.5, 0.3797], ["Ga", 0.1667, 0.8333, 0.3797], ["Ga", 0.0, 0.0, 0.3797], ["Ga", 0.1667, 0.3333, 0.3797], ["Ga", 0.3333, 0.6667, 0.3797], ["Ga", 0.3333, 0.1667, 0.3797], ["Ga", 0.5, 0.5, 0.3797], ["Ga", 0.6667, 0.8333, 0.3797], ["Ga", 0.5, 0.0, 0.3797], ["Ga", 0.6667, 0.3333, 0.3797], ["Ga", 0.8333, 0.6667, 0.3797], ["Ga", 0.8333, 0.1667, 0.3797], ["N", 0.1667, 0.6667, 0.3659], ["N", 0.3333, 1.0, 0.3659], ["N", 0.1667, 0.1667, 0.3659], ["N", 0.3333, 0.5, 0.3659], ["N", 0.5, 0.8333, 0.3659], ["N", 0.5, 0.3333, 0.3659], ["N", 0.6667, 0.6667, 0.3659], ["N", 0.8333, 1.0, 0.3659], ["N", 0.6667, 0.1667, 0.3659], ["N", 0.8333, 0.5, 0.3659], ["N", 0.0, 0.8333, 0.3659], ["N", 1.0, 0.3333, 0.3659], ["H", 0.3333, 1.0, 0.344], ["H", 0.1667, 0.1667, 0.344], ["H", 0.3333, 0.5, 0.344], ["H", 0.5, 0.8333, 0.344], ["H", 0.6667, 0.6667, 0.344], ["H", 0.6667, 0.1667, 0.344], ["H", 0.8333, 0.5, 0.344], ["H", 0.0, 0.8333, 0.344], ["H", 1.0, 0.3333, 0.344], ["Ga", 0.0098, 0.5083, 0.0003], ["Ga", 0.1685, 0.8404, 0.9998], ["Ga", 0.0035, 0.0075, 0.9989], ["Ga", 0.1685, 0.3366, 0.0072], ["Ga", 0.34, 0.6743, 0.9999], ["Ga", 0.3407, 0.1765, 0.9993], ["Ga", 0.501, 0.504, 0.9993], ["Ga", 0.673, 0.8406, 0.998], ["Ga", 0.4999, 0.0037, 0.996], ["Ga", 0.671, 0.3391, 0.9981], ["Ga", 0.8353, 0.6705, 0.007], ["Ga", 0.8324, 0.1689, 0.9989], ["N", 0.1733, 0.6756, 0.0141], ["N", 0.3361, 0.0067, 0.0131], ["N", 0.171, 0.1708, 0.0145], ["N", 0.3355, 0.5046, 0.0144], ["N", 0.5072, 0.8414, 0.0129], ["N", 0.5073, 0.3415, 0.0137], ["N", 0.668, 0.6714, 0.0138], ["N", 0.8375, 0.0058, 0.0135], ["N", 0.6668, 0.1708, 0.0125], ["N", 0.8393, 0.5044, 0.0138], ["N", 0.0011, 0.8398, 0.0142], ["N", 0.0005, 0.3361, 0.0141], ["Ga", 0.1682, 0.6684, 0.0556], ["Ga", 0.335, 0.0011, 0.0548], ["Ga", 0.1675, 0.1655, 0.0564], ["Ga", 0.3351, 0.5023, 0.0565], ["Ga", 0.5017, 0.836, 0.0547], ["Ga", 0.5012, 0.3341, 0.0552], ["Ga", 0.6652, 0.6677, 0.0561], ["Ga", 0.8335, 0.0006, 0.0551], ["Ga", 0.6654, 0.1662, 0.0545], ["Ga", 0.8333, 0.4984, 0.0561], ["Ga", 0.002, 0.8358, 0.0563], ["Ga", 0.998, 0.3328, 0.0563], ["N", 0.0, 0.5, 0.0696], ["N", 0.1667, 0.8333, 0.0696], ["N", 0.0, 0.0, 0.0696], ["N", 0.1667, 0.3333, 0.0696], ["N", 0.3333, 0.6667, 0.0696], ["N", 0.3333, 0.1667, 0.0696], ["N", 0.5, 0.5, 0.0696], ["N", 0.6667, 0.8333, 0.0696], ["N", 0.5, 0.0, 0.0696], ["N", 0.6667, 0.3333, 0.0696], ["N", 0.8333, 0.6667, 0.0696], ["N", 0.8333, 0.1667, 0.0696], ["Ga", 0.0, 0.5, 0.1116], ["Ga", 0.1667, 0.8333, 0.1116], ["Ga", 0.0, 0.0, 0.1116], ["Ga", 0.1667, 0.3333, 0.1116], ["Ga", 0.3333, 0.6667, 0.1116], ["Ga", 0.3333, 0.1667, 0.1116], ["Ga", 0.5, 0.5, 0.1116], ["Ga", 0.6667, 0.8333, 0.1116], ["Ga", 0.5, 0.0, 0.1116], ["Ga", 0.6667, 0.3333, 0.1116], ["Ga", 0.8333, 0.6667, 0.1116], ["Ga", 0.8333, 0.1667, 0.1116], ["N", 0.1667, 0.6667, 0.1254], ["N", 0.3333, 1.0, 0.1254], ["N", 0.1667, 0.1667, 0.1254], ["N", 0.3333, 0.5, 0.1254], ["N", 0.5, 0.8333, 0.1254], ["N", 0.5, 0.3333, 0.1254], ["N", 0.6667, 0.6667, 0.1254], ["N", 0.8333, 1.0, 0.1254], ["N", 0.6667, 0.1667, 0.1254], ["N", 0.8333, 0.5, 0.1254], ["N", 0.0, 0.8333, 0.1254], ["N", 1.0, 0.3333, 0.1254], ["Ga", 0.1667, 0.6667, 0.1674], ["Ga", 0.3333, 1.0, 0.1674], ["Ga", 0.1667, 0.1667, 0.1674], ["Ga", 0.3333, 0.5, 0.1674], ["Ga", 0.5, 0.8333, 0.1674], ["Ga", 0.5, 0.3333, 0.1674], ["Ga", 0.6667, 0.6667, 0.1674], ["Ga", 0.8333, 1.0, 0.1674], ["Ga", 0.6667, 0.1667, 0.1674], ["Ga", 0.8333, 0.5, 0.1674], ["Ga", 0.0, 0.8333, 0.1674], ["Ga", 1.0, 0.3333, 0.1674], ["N", 0.0, 0.5, 0.1812], ["N", 0.1667, 0.8333, 0.1812], ["N", 0.0, 0.0, 0.1812], ["N", 0.1667, 0.3333, 0.1812], ["N", 0.3333, 0.6667, 0.1812], ["N", 0.3333, 0.1667, 0.1812], ["N", 0.5, 0.5, 0.1812], ["N", 0.6667, 0.8333, 0.1812], ["N", 0.5, 0.0, 0.1812], ["N", 0.6667, 0.3333, 0.1812], ["N", 0.8333, 0.6667, 0.1812], ["N", 0.8333, 0.1667, 0.1812], ["Ga", 0.0, 0.5, 0.2232], ["Ga", 0.1667, 0.8333, 0.2232], ["Ga", 0.0, 0.0, 0.2232], ["Ga", 0.1667, 0.3333, 0.2232], ["Ga", 0.3333, 0.6667, 0.2232], ["Ga", 0.3333, 0.1667, 0.2232], ["Ga", 0.5, 0.5, 0.2232], ["Ga", 0.6667, 0.8333, 0.2232], ["Ga", 0.5, 0.0, 0.2232], ["Ga", 0.6667, 0.3333, 0.2232], ["Ga", 0.8333, 0.6667, 0.2232], ["Ga", 0.8333, 0.1667, 0.2232], ["N", 0.1667, 0.6667, 0.237], ["N", 0.3333, 1.0, 0.237], ["N", 0.1667, 0.1667, 0.237], ["N", 0.3333, 0.5, 0.237], ["N", 0.5, 0.8333, 0.237], ["N", 0.5, 0.3333, 0.237], ["N", 0.6667, 0.6667, 0.237], ["N", 0.8333, 1.0, 0.237], ["N", 0.6667, 0.1667, 0.237], ["N", 0.8333, 0.5, 0.237], ["N", 0.0, 0.8333, 0.237], ["N", 1.0, 0.3333, 0.237], ["H", 0.3333, 1.0, 0.2589], ["H", 0.1667, 0.1667, 0.2589], ["H", 0.3333, 0.5, 0.2589], ["H", 0.5, 0.8333, 0.2589], ["H", 0.6667, 0.6667, 0.2589], ["H", 0.6667, 0.1667, 0.2589], ["H", 0.8333, 0.5, 0.2589], ["H", 0.0, 0.8333, 0.2589], ["H", 1.0, 0.3333, 0.2589], ["O", 0.6626, 0.7961, 0.6456], ["Y", 0.0139, 0.7709, 0.8893], ["O", 0.3485, 0.6803, 0.6403], ["Y", 0.4165, 0.2774, 0.6689], ["O", 0.2387, 0.8582, 0.7105], ["Y", 0.3269, 0.5137, 0.6654], ["O", 0.9791, 0.3382, 0.7876], ["O", 0.8576, 0.0038, 0.7573], ["O", 0.6915, 0.3667, 0.9589], ["O", 0.0106, 0.9733, 0.9007], ["O", 0.4548, 0.4756, 0.6972], ["O", 0.9585, 0.1716, 0.6983], ["Y", 0.0445, 0.0743, 0.7273], ["O", 0.3254, 0.6556, 0.9024], ["O", 0.9763, 0.002, 0.642], ["O", 0.8627, 0.9374, 0.8377], ["Y", 0.8659, 0.3572, 0.9339], ["Y", 0.1117, 0.9574, 0.6667], ["O", 0.1537, 0.9943, 0.7581], ["O", 0.1711, 0.2744, 0.7512], ["O", 0.0237, 0.0299, 0.9603], ["Y", 0.2408, 0.1758, 0.7853], ["O", 0.5227, 0.2041, 0.6994], ["O", 0.7009, 0.2803, 0.8994], ["O", 0.9085, 0.8818, 0.6994], ["Y", 0.6695, 0.9515, 0.8544], ["O", 0.1122, 0.5036, 0.8512], ["O", 0.8419, 0.3596, 0.6905], ["La", 0.5131, 0.0434, 0.9106], ["O", 0.3928, 0.1778, 0.9047], ["O", 0.6932, 0.655, 0.8098], ["O", 0.6193, 0.3223, 0.6436], ["O", 0.9811, 0.4797, 0.6402], ["Y", 0.6594, 0.0117, 0.7442], ["La", 0.0257, 0.3724, 0.7325], ["Y", 0.6584, 0.1764, 0.6676], ["O", 0.3464, 0.2047, 0.9608], ["O", 0.3496, 0.6749, 0.9612], ["Y", 0.6976, 0.3739, 0.7243], ["O", 0.1497, 0.5038, 0.6889], ["La", 0.3707, 0.8401, 0.674], ["Y", 0.1641, 0.4441, 0.891], ["O", 0.7011, 0.3185, 0.8134], ["O", 0.6964, 0.844, 0.959], ["O", 0.0295, 0.5109, 0.9618], ["O", 0.1845, 0.3358, 0.6414], ["Y", 0.3894, 0.4717, 0.7436], ["O", 0.4953, 0.0001, 0.8514], ["Y", 0.1971, 0.0297, 0.9344], ["Y", 0.0076, 0.1247, 0.8659], ["Y", 0.6273, 0.613, 0.8617], ["O", 0.9967, 0.6769, 0.7922], ["O", 0.3902, 0.1703, 0.8151], ["Y", 0.5351, 0.091, 0.8059], ["O", 0.4531, 0.9862, 0.7613], ["O", 0.1607, 0.8062, 0.6465], ["O", 0.6669, 0.9323, 0.9016], ["La", 0.2893, 0.7656, 0.8539], ["O", 0.4032, 0.4757, 0.7927], ["O", 0.223, 0.2995, 0.8719], ["O", 0.1483, 0.8415, 0.961], ["O", 0.4864, 0.4793, 0.641], ["Y", 0.5646, 0.4163, 0.8003], ["O", 0.7108, 0.498, 0.7625], ["O", 0.8376, 0.176, 0.9597], ["O", 0.0086, 0.5536, 0.904], ["O", 0.8549, 0.6567, 0.6441], ["Y", 0.5349, 0.7259, 0.798], ["O", 0.2456, 0.5579, 0.7534], ["Y", 0.1929, 0.6946, 0.9366], ["O", 0.75, 0.2367, 0.7503], ["O", 0.8399, 0.6376, 0.8605], ["Y", 0.869, 0.4559, 0.7821], ["La", 0.1926, 0.454, 0.8083], ["O", 0.8114, 0.1434, 0.642], ["Y", 0.3607, 0.2197, 0.8606], ["O", 0.7745, 0.5795, 0.7026], ["La", 0.7982, 0.7239, 0.7445], ["Y", 0.5172, 0.6923, 0.9319], ["Y", 0.3532, 0.0746, 0.731], ["Y", 0.8073, 0.9752, 0.6722], ["O", 0.435, 0.2826, 0.7569], ["O", 0.2363, 0.8712, 0.9055], ["O", 0.524, 0.7308, 0.8461], ["Y", 0.8585, 0.0242, 0.9327], ["O", 0.231, 0.1244, 0.6983], ["O", 0.5702, 0.5577, 0.9058], ["O", 0.5846, 0.7033, 0.7507], ["O", 0.4998, 0.5178, 0.9608], ["Y", 0.9997, 0.3166, 0.6619], ["La", 0.8352, 0.3784, 0.8603], ["Y", 0.9247, 0.7762, 0.8231], ["O", 0.3171, 0.7129, 0.806], ["O", 0.2859, 0.1162, 0.6402], ["Y", 0.5247, 0.3707, 0.9332], ["O", 0.625, 0.9826, 0.697], ["O", 0.6511, 0.97, 0.8002], ["Y", 0.8887, 0.1121, 0.8007], ["O", 0.4851, 0.0022, 0.957], ["O", 0.4951, 0.0065, 0.6419], ["O", 0.8458, 0.1749, 0.8461], ["O", 0.971, 0.2472, 0.9042], ["La", 0.1973, 0.7409, 0.76], ["O", 0.975, 0.549, 0.7393], ["Y", 0.6732, 0.6201, 0.6664], ["O", 0.1162, 0.8391, 0.8492], ["O", 0.1024, 0.1852, 0.818], ["O", 0.5327, 0.4065, 0.8482], ["Y", 0.9654, 0.5858, 0.6768]]}, "definitions": "The barrier for holes is the channel's valence edge less the insulator's, and that for electrons is the insulator's conduction edge less the channel's. By our own rule, the glass's valence edge passes over one filled level for every 20 anions, which in oxides usually puts it 0.2 to 0.7 eV under the highest, and with nitrogen can put it further. Its conduction edge passes over up to as many empty levels that are spread over fewer than ten atoms.", "run_times": ["r²SCAN and HSE06 on the channel's crystal (4 atoms): 11 s on 16 vCPUs (Intel Xeon).", "melt, quench and vibrations of the glass with PET-MAD, 6 runs (100 atoms): 1,432 to 2,539 s each on 4 vCPUs (AMD EPYC).", "r²SCAN relaxation of the glass in the DFT code, 6 runs (100 atoms): 116 to 353 s each on 16 vCPUs (AMD EPYC, Intel Xeon).", "levels of the glass in the DFT code, once with HSE06 and twice with dielectric-dependent PBE0, 6 runs (100 atoms): 245 to 661 s each on 16 vCPUs (AMD EPYC, Intel Xeon).", "melt and quench of the insulator on the channel with PET-MAD, 10 runs (277 atoms): 1,016 to 1,407 s each on 16 vCPUs (AMD EPYC, Intel Xeon).", "r²SCAN relaxation of the stack in the DFT code, 10 runs (367 atoms): 399 to 888 s each on 16 vCPUs (AMD EPYC, Intel Xeon)."]}